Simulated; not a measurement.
{"formula": "Mg3Rh3Ga2B", "space_group": "P-62m", "property": "orbital make-up of the electronic states", "method": {"name": "r²SCAN, with Löwdin's projections of the states", "program": "our DFT code", "known_error": "In our tests on 61 crystals, our DFT code and VASP agreed within 0.05 eV on a centre and 1 point on a share nine times in ten, but another choice of orbitals often changes a share by 10 to 60% of itself, and typically moves a centre by 0.1 eV, or by 0.3 for an early metal's d and 0.7 for a metal's p."}, "notes": ["Our DFT code projects the states on free atoms' orbitals, made orthogonal by Löwdin's method, and our own script averages over energy, so counts and shares are approximate.", "A shell's centre is the mean energy of the middle 80% of its filled states, over all its element's atoms, and its marks are the means around their 10% and 90% points. Its count includes its share of the bonds, so a formally empty shell has one too.", "Energies are from the Fermi level, and states are counted down to −12 eV, or −17 for Ga 4s, Ga 4p and B 2p. A shell may have gaps between its marks, so its centre is a mean and needn't be a level. Weight in a distant band can pull a mark far out, and the centre too.", "Densities of states are of both spins, and are converged to about 5%, except beside narrow peaks and in dips. Those at the Fermi level are averaged over about 0.1 eV, so beside a steep edge they take in its tail.", "The rest of the states lies in shells that aren't named, such as most elements' outer s, or in no orbital, as between the atoms. Most metals' empty p shells aren't projected on, so their neighbours' counts and shares take in part of that weight."], "structure": {"cell": {"a": 6.803, "c": 3.16}, "sites": [["Mg", "3f", 0.3715, 0, 0], ["Rh", "3g", 0.7598, 0, 0.5], ["Ga", "2d", "1/3", "2/3", 0.5], ["B", "1a", 0, 0, 0]], "relaxed_in": "r²SCAN", "starting_structure": "a calculated one from the Alexandria database"}, "values": {"filled_shells": {"Rh 4d": {"electrons_per_atom": 8.5, "centre_eV": -2.74, "lower_mark_eV": -5.0, "upper_mark_eV": -1.2}, "Ga 4s": {"electrons_per_atom": 1.4, "centre_eV": -6.94, "lower_mark_eV": -9.1, "upper_mark_eV": -2.3}, "Ga 4p": {"electrons_per_atom": 2.8, "centre_eV": -3.23, "lower_mark_eV": -6.6, "upper_mark_eV": -0.7}, "B 2p": {"electrons_per_atom": 2.6, "centre_eV": -4.19, "lower_mark_eV": -5.6, "upper_mark_eV": -1.2}}, "states_at_the_fermi_level_per_eV_per_atom": 0.3, "mean_states_per_eV_per_atom_in_ranges_from_the_fermi_level": {"−1.5 to 0 eV": 0.43, "−0.3 to 0 eV": 0.39, "0 to 0.3 eV": 0.26, "0 to 1.5 eV": 0.27}, "shares_at_the_fermi_level_percent": {"Rh 4d": 46, "Ga 4p": 33, "B 2p": 5, "Ga 4s": 4, "the rest": 12}, "states_at_the_fermi_level_per_eV_per_atom_of_its_element": {"Rh 4d": 0.41, "Ga 4s": 0.05, "Ga 4p": 0.44, "B 2p": 0.14}}, "ground_state": {"method": "r²SCAN", "program": "our DFT code", "energy_above_hull_meV_per_atom": 66, "magnetic_order": "none"}, "notes_on_the_results": {"notes": ["Within 1.5 eV of the Fermi level the density of states, per eV and atom and averaged over about 0.1 eV, is highest (1.04) at the lower end of that range. Within 1.5 eV of the Fermi level it is lowest (0.22) at +1.15 eV."]}, "run_times": {"this_property": ["Our DFT code, r²SCAN single point with density of states (9 atoms, 396 k-points, 2,541-point k-mesh for the density of states): 74 s on 4 vCPUs (AMD EPYC)."]}}